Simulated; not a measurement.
{"formula": "HoMgSn", "space_group": "I4/mmm", "property": "electric field gradients and quadrupole couplings", "method": {"name": "r²SCAN", "program": "our DFT code", "known_error": "In our tests on 74 crystals, 83 quadrupole couplings of various elements lay typically 10% from the measured ones, and within 25% four times in five, though small ones can be far off."}, "notes": ["The gradients are for atoms at rest. Vzz is the tensor's principal value of largest size. A coupling is the size of eQVzz/h, for the isotope's tabulated quadrupole moment Q (Stone, IAEA, INDC(NDS)-0833, 2021).", "Spin–orbit coupling is left out, which can move the gradients at and beside Sn. In our tests it moved some heavy elements' by next to nothing, and Bi's in Bi₂Se₃ by over half.", "In our tests on five metals of lanthanides with 4f in the core, each relaxed in both codes, our DFT code's and VASP's gradients at atoms other than the lanthanide and Pt differed by up to a quarter, and small ones and their asymmetries by more.", "Any hyperfine field from the 4f moments of Ho is left out.", "The remaining notes are on the crystal's structure and ground state.", "Ho is calculated as trivalent, with its 4f electrons held in the core, so their moment and levels are left out. Its PAW file is pslibrary's, regenerated with an added f projector that was set by agreement with VASP.", "The ground state's values with spin–orbit coupling are our DFT code's without it, plus the changes that VASP finds in r²SCAN, since our DFT code can't add it with our PAW files that hold 4f electrons in the core."], "caution": "Some of these results are doubtful; see the notes after them.", "values": {"sites": {"Ho": {"Vzz_1e21_V_per_m2": null}, "Mg": {"Vzz_1e21_V_per_m2": 0.47, "asymmetry": 0.23, "Vzz_axis": "at right angles to c", "isotope": "25Mg", "quadrupole_coupling_size_MHz": 2.28, "highest_NQR_line_MHz": 0.677}, "Sn": {"Vzz_1e21_V_per_m2": 6.53, "asymmetry": 0.0}}}, "structure": {"cell": {"a": 4.368, "c": 15.801}, "sites": [["Ho", "4e", 0, 0, 0.1664], ["Mg", "4c", 0, 0.5, 0], ["Sn", "4e", 0, 0, 0.3633]], "relaxed_in": "r²SCAN", "starting_structure": "a calculated one from the Materials Project"}, "ground_state": {"method": "r²SCAN", "program": "our DFT code", "energy_above_hull_meV_per_atom": 0, "magnetic_order_without_4f_moments": "none"}, "notes_on_the_results": {"notes": ["In 10²¹ V/m², Vzz comes out as +3.59 (asymmetry 0.00) at Ho. That isn't given as a value, since the 4f electrons are frozen as a round shell, which leaves out their own gradient.", "At Sn, a coarser mesh of k-points may change the gradient by up to a quarter, or by 0.04 × 10²¹ V/m² where it is small.", "The remaining notes are on the crystal's structure and ground state.", "Learned potentials relaxed some other structures of this formula and put them higher, and DFT didn't calculate them, so one may still be lower."]}, "run_times": {"this_property": ["Our DFT code, r²SCAN single point with electric field gradients (6 atoms, 2,700 k-points): 6 s on 16 vCPUs (AMD EPYC).", "Our DFT code, r²SCAN single point with electric field gradients (6 atoms, 1,600 k-points): 18 s on 4 vCPUs (AMD EPYC).", "Together these used 2.8 vCPU-minutes."]}}